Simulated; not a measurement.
{"formula": "MnTcO4Cl", "space_group": "C2/m", "property": "relaxed structure and formation energy", "method": {"name": "r²SCAN+U (U = 1.7 eV on Mn)", "program": "dft", "known_error": "On oxides and halides with a U in our tests, it missed measured formation enthalpies by 0.03 eV per atom and volumes by 1% on average. Its competing phases and elements may have used any of our builds. Put on one zero, their energies agreed within 0.13 meV per atom in nine of ten, but about one magnetic run in fifty ended in another state."}, "notes": ["A learned potential took the relaxation's first steps, and DFT finished it. No distortion of lower symmetry was looked for, except any that an order of spins or orbitals brings, so the crystal may be unstable against one.", "The hull is built from a list of measured and predicted phases of these elements, in the same method. Most of those were relaxed by a learned potential and then loosely by DFT, which in a few left the potential's cell as it was.", "The energies of the metals with a U, and of O₂, F₂ and Cl₂, each have a shift that is fitted to measured formation enthalpies.", "The density takes Tc's mass number as 98.", "A label such as O1 counts that element's sites, in the structure's order.", "The formation energy is relative to Mn's fitted energy, hcp Tc, O₂'s fitted energy and Cl₂'s fitted energy.", "Our list of phases has no other structure of this formula, so none was compared.", "Technetium has no stable isotope, so this crystal is radioactive.", "Its gap is called direct or indirect in the zone of the magnetic cell, which is twice as large as the crystal's primitive cell and folds its bands.", "In our tests on oxides of divalent Mn or Ni, the gap in r²SCAN with a U was mostly too narrow, by up to 1.8 eV.", "r²SCAN+U can choose the wrong magnetic order, or give one to a crystal that really has none."], "values": {"formation_energy_eV_per_atom": -1.708, "energy_above_hull_meV_per_atom": 9, "band_gap_eV": 1.62, "gap_is_direct": false, "least_direct_gap_eV": 1.68, "density_g_per_cm3": 3.22, "volume_Å3_per_atom": 18.57, "magnetic_order": "antiferromagnetic", "kind_of_order_is_decided_in_this_method": true, "net_moment_μB_per_formula_unit": 0.0, "dimensions_of_bonding": 3, "is_polar": false, "nearest_neighbours_Å": {"Tc–O": 1.71, "Mn–O": 2.17, "Mn–Cl": 2.44}, "neighbours": {"Mn": "4 O (3 at 2.17 and 1 at 2.24 Å) and 2 Cl at 2.44 and 2.45 Å [MnO₄Cl₂ octahedron, angles 80 to 100°]", "Tc": "4 O (2 at 1.71 and 2 at 1.72 Å) [TcO₄ tetrahedron]", "O1": "1 Tc at 1.72 Å and 1 Mn at 2.24 Å (Tc–O–Mn 146°)", "O2": "1 Tc at 1.72 Å and 1 Mn at 2.17 Å (Tc–O–Mn 160°)", "O3": "1 Tc at 1.71 Å and 1 Mn at 2.17 Å (Tc–O–Mn 154°)", "Cl": "2 Mn at 2.44 and 2.45 Å (91° apart)"}, "shortest_distances_of_other_pairs_Å": {"Mn–Mn": 3.47, "Mn–Tc": 3.78}, "lowest_mixture_of_other_formulas": [{"formula": "MnTc2O8", "space_group": "P-3m1", "share_of_atoms": 0.786, "formation_energy_eV_per_atom": -1.74, "structure_is_by_analogy": true}, {"formula": "MnCl2", "space_group": "R-3m", "share_of_atoms": 0.214, "formation_energy_eV_per_atom": -1.637, "structure_is_from": "the Materials Project"}], "energy_above_that_mixture_meV_per_atom": 9}, "structure": {"cell": {"a": 9.04, "b": 7.058, "c": 9.41, "beta": 120.01}, "sites": [["Mn", "4i", 0.1633, 0, 0.2033], ["Tc", "4i", 0.3623, 0, 0.6657], ["O", "4i", 0.2105, 0, 0.4607], ["O", "4i", 0.4389, 0, 0.3163], ["O", "8j", 0.1631, 0.3025, 0.243], ["Cl", "4i", 0.1482, 0, 0.9361]], "relaxed_in": "r²SCAN+U (U = 1.7 eV on Mn)", "before_relaxation": {"source": "a calculated one from the Alexandria database", "space_group": "C2/m", "cell": {"a": 9.48, "b": 7.196, "c": 9.358, "beta": 119.57}, "sites": [["Mn", "4i", 0.1683, 0, 0.1994], ["Tc", "4i", 0.3701, 0, 0.6745], ["O", "4i", 0.2321, 0, 0.464], ["O", "4i", 0.4331, 0, 0.2958], ["O", "8j", 0.1614, 0.3033, 0.2369], ["Cl", "4i", 0.1296, 0, 0.9198]]}}, "notes_on_the_results": {"notes": ["Through its 4 O and 2 Cl, Mn shares an edge with 1 Mn, and corners with 4 Tc. Through its 4 O, Tc shares corners with 4 Mn.", "Occupations of the d shells' natural orbitals, out of 1 for each spin, with U = 1.7 eV on Mn: Mn, majority 0.99 × 3, 0.98, 0.97 and minority 0.10, 0.08, 0.03 × 3."]}, "run_times": {"relaxation_and_ground_state": ["The learned potential PET-OMat, first guess at the structure, which DFT may not use (14 atoms): 11 s on 4 vCPUs (Intel Xeon).", "r²SCAN+U single point, 7 runs (14 atoms, spin-polarised): from 9 s (48 k-points, light settings) to 22 s (4×4×4 k-mesh, light settings) on 4 vCPUs, summing to 1.9 min.", "r²SCAN+U single point, 13 runs (spin-polarised): from 8 s (28 atoms, 25 k-points, light settings) to 41 s (28 atoms, 96 k-points) on 16 vCPUs (Intel Xeon), summing to 3.8 min.", "r²SCAN+U relaxation (14 atoms, 45 k-points, spin-polarised, 7 steps): 13 s on 16 vCPUs (Intel Xeon).", "r²SCAN+U single point with band energies, 3 runs (28 atoms, 96 k-points, spin-polarised): from 20 s (bands at 15 k-points) to 1.9 min (bands at 75 k-points) on 16 vCPUs, summing to 3.7 min.", "Together these used 2.2 vCPU-hours."]}}